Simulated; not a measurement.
{"formula": "LaPtSb", "space_group": "P3m1", "property": "electric field gradients and quadrupole couplings", "method": {"name": "r²SCAN+rVV10", "program": "dft", "known_error": "These runs use's own PAW data, which differ from the ground state's."}, "notes": ["The gradients are for atoms at rest. Vzz is the tensor's principal value of largest size. A coupling is the size of eQVzz/h, for the isotope's tabulated quadrupole moment Q (Stone, IAEA, INDC(NDS)-0833, 2021).", "Spin–orbit coupling is left out, which can move the gradients at and beside Pt and Sb. In our tests it moved some heavy elements' by next to nothing, and Bi's in Bi₂Se₃ by over half.", "We haven't compared a gradient at Pt with measurement, so the known error doesn't cover it."], "caution": "Some of these results are doubtful; see the notes after them.", "structure": {"cell": {"a": 4.55, "c": 4.227}, "sites": [["La", "1a", 0, 0, 0], ["Pt", "1b", "1/3", "2/3", 0.4588], ["Sb", "1c", "2/3", "1/3", 0.5103]], "relaxed_in": "r²SCAN+rVV10", "starting_structure": "a calculated one from the Alexandria database"}, "values": {"sites": {"La": {"Vzz_1e21_V_per_m2": -2.39, "asymmetry": 0.0, "isotope": "139La", "quadrupole_coupling_size_MHz": 11.9, "highest_NQR_line_MHz": 2.55}, "Pt": {"Vzz_1e21_V_per_m2": 38.8, "asymmetry": 0.0, "Vzz_axis": "along c"}, "Sb": {"Vzz_1e21_V_per_m2": -13.6, "asymmetry": 0.0, "isotope": "121Sb", "quadrupole_coupling_size_MHz": 178, "highest_NQR_line_MHz": 53.5}}}, "ground_state": {"method": "r²SCAN+rVV10", "program": "dft", "energy_above_hull_meV_per_atom": 14, "magnetic_order": "none"}, "notes_on_the_results": {"notes": ["By Löwdin's projections in the DFT code, Pt's d orbitals hold 9.12 electrons, and dxy + dx²−y² − (dxz + dyz)/2 − dz² is −0.09, with z along the axis of Vzz. These counts move charge from anions to cations, so they compare only between sites with like neighbours, and to about 0.03 electron. A positive imbalance makes Vzz more positive, but uneven p orbitals, which aren't counted, often outweigh it.", "The gradient at Pt is what is left of large parts that cancel.", "At La and Sb, a coarser mesh of k-points may change the gradient by up to a quarter, or by 0.04 × 10²¹ V/m² where it is small.", "The remaining notes are on the crystal's structure and ground state.", "The crystal lies 14 meV per atom above another structure of this formula, one built by analogy with a form of PrPtSb, in space group P6_3mc."]}, "run_times": {"this_property": ["r²SCAN+rVV10 single point with electric field gradients (3 atoms, 15,876 k-points): 2.2 min on 4 vCPUs (Intel Xeon).", "r²SCAN+rVV10 single point with electric field gradients on a coarser k-mesh as a check (3 atoms, 6,156 k-points): 45 s on 4 vCPUs (Intel Xeon).", "r²SCAN+rVV10 single point (3 atoms, 3,600 k-points): 62 s on 4 vCPUs (Intel Xeon).", "Together these used 16 vCPU-minutes."]}}